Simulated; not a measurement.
{"formula": "Al", "space_group": "Im-3m", "property": "surface energy and work function", "of": {"face": "(1 1 1)", "termination": "Al, with Al at 0.92 Å beneath it as cut"}, "method": {"name": "r²SCAN on a slab", "program": "dft", "known_error": "In our r²SCAN tests, work functions were 0.2 eV too low on average and up to 0.7 (37 faces of 16 crystals), and five elements' mean surface energies within 21% of measurement; compounds' are untested."}, "notes": ["The surface stress is rough: in our test on one face of a metal, it went from 0.8 to 1.9 N/m with the mesh and the thickness.", "The cut breaks 68.1 Al–Al (2.76 to 3.19 Å) bonds per nm², for the two new faces together.", "The slab is bare and stoichiometric. A learned potential (PET-OMat) chose its cut and starting positions, from which r²SCAN relaxed it. A reconstruction may have been missed, and no other thickness was tried.", "The remaining notes are on the crystal's structure and ground state.", "A real form can lie above another if it is made at high pressure or temperature. DFT can also misrank two forms, as r²SCAN puts rutile above anatase, and hcp Co above bcc."], "caution": "Some of these results are doubtful; see the notes after them.", "values": {"surface_energy_J_per_m2": 0.96, "work_function_eV": 4.2, "tensile_surface_stress_averaged_over_directions_N_per_m": 0.2, "outer_atoms_move_out_from_slab_middle_A": {"Al": -0.2}}, "measured": ["Measured on Al (Fm-3m): mean surface energy 0.98 J/m².", "Measured on Al (fcc, Fm-3m): mean surface energy 1.1 J/m².", "Measured on Al (Fm-3m): mean surface energy 0.98 J/m² (solid-vapor surface).", "Measured on Al (Fm-3m): work function 4.3 eV (single crystal, (111) face).", "Measured on Al (fcc, Fm-3m): work function 4.24 eV ((111) face).", "Measured on Al (fcc, Fm-3m): work function 4.25 eV ((111) face)."], "structure": {"cell": {"a": 3.189}, "sites": [["Al", "2a", 0, 0, 0]], "relaxed_in": "r²SCAN", "starting_structure": "a calculated one from the Materials Project", "slab": {"atoms": 17, "thickness_A": 15.7, "surface_cell": {"a": 4.51, "b": 4.51, "gamma": 60.0}}}, "ground_state": {"method": "r²SCAN", "program": "dft", "energy_above_hull_meV_per_atom": 114, "magnetic_order": "none"}, "notes_on_the_results": {"notes": ["The final run, on a finer mesh than the relaxation's, leaves forces of up to 0.08 eV/Å, so the moves are rough.", "Another cut of this face, which the learned potential puts about as low or lower, wasn't calculated to the end or failed a check.", "The remaining notes are on the crystal's structure and ground state.", "Another structure of this formula, a measured one (COD 9012002) in space group Fm-3m, lies 113 meV per atom below the crystal."]}, "run_times": {"this_property": ["The learned potential PET-OMat, first guess at the structure, which DFT may not use (1 atom): 7 s on 4 vCPUs (Intel Xeon).", "The learned potential PET-OMat, screening and relaxations of candidate slabs, 3 runs (at most 112 atoms): from 25 s (1 face) to 63 s (7 faces) on 16 vCPUs, summing to 2.2 min.", "r²SCAN relaxation in a fixed cell, 4 runs (cell with vacuum, 4 steps): from 6 s (10 atoms, 144 k-points) to 18 s (34 atoms, 40 k-points) on 16 vCPUs, summing to 46 s.", "r²SCAN single point, 5 runs: from 16 s (1 atom, 11,849 k-points) to 28 s (1 atom, 10,224 k-points) on 4 vCPUs (AMD EPYC), summing to 1.8 min.", "r²SCAN single point, 3 runs: from 12 s (2 atoms, 5,964 k-points) to 23 s (34 atoms, 84 k-points, cell with vacuum) on 16 vCPUs (AMD EPYC), summing to 50 s.", "Together these used 69 vCPU-minutes.", "These runs were for 4 cuts of its faces together."]}}